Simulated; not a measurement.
{"formula": "ScRuZn4", "space_group": "F-43m", "property": "plasma frequency and Fermi velocity", "method": {"name": "r²SCAN", "program": "The DFT code and BoltzTraP2 26.3.1", "known_error": "In our tests on 28 metals, its plasma frequencies missed the measured ones by 13% in the median and were mostly too high, most of all in the magnets Fe and FeSn, at 1.7 and 2.6 times the measured."}, "notes": ["BoltzTraP2 interpolated the bands from 84 irreducible k-points. The sums over the Fermi surface are at 300 K, without spin–orbit coupling. The plasma frequency is Drude's, unscreened. All electrons are taken to have one mean free path λ, which isn't calculated. Correlations that make electrons heavier are left out."], "structure": {"cell": {"a": 7.004}, "sites": [["Sc", "4a", 0, 0, 0], ["Ru", "4c", 0.25, 0.25, 0.25], ["Zn", "16e", 0.624, 0.624, 0.624]], "relaxed_in": "r²SCAN", "starting_structure": "a calculated one from the Alexandria database"}, "values": {"plasma_frequency_eV": 2.61, "rms_fermi_velocity_1e5_m_per_s": 2.37, "resistivity_times_mean_free_path_1e-16_ohm_m2": 22.0}, "ground_state": {"method": "r²SCAN", "program": "dft", "energy_above_hull_meV_per_atom": 0, "magnetic_order": "none"}, "notes_on_the_results": {"notes": ["On their own k-mesh, these sums have 0.66 states per eV and atom at the Fermi level."]}, "run_times": {"this_property": ["r²SCAN single point with band energies, 3 runs (6 atoms, 8×8×8 k-mesh): from 10 s (bands at 45 k-points) to 24 s (bands at 320 k-points) on 4 vCPUs (AMD EPYC), summing to 46 s.", "BoltzTraP2, band interpolation and Boltzmann transport, 2 runs (6 atoms, 3 bands): 6 s (45 irreducible k-points) and 9 s (84 irreducible k-points) on 4 vCPUs (AMD EPYC).", "Together these used 4.1 vCPU-minutes."]}}